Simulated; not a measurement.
{"formula": "Na4Mn3USe8", "space_group": "R-3m", "property": "magnetic ground state among collinear orders", "method": {"name": "r²SCAN", "program": "dft", "known_error": "On compounds of Ce, Yb and the actinides in our tests, it told rightly whether a magnet has a net moment or is an antiferromagnet in 29 of 41, and gave moments to 30 of 43 that have no magnetic order. Its competing phases and elements may have used any of our builds. Put on one zero, their energies agreed within 0.13 meV per atom in nine of ten, but about one magnetic run in fifty ended in another state."}, "notes": ["The moments are spins alone, and a site's is that within a sphere whose radius is about 0.4 of its atom's shortest bond.", "A label such as Se1 counts that element's sites, in the structure's order.", "The values with spin–orbit coupling rest on a further run, with no atom moved and the spins started along c. All the others leave it out. A small change in an actinide's spin doesn't show that the coupling matters little.", "A partly filled 5f shell has several states in r²SCAN, and a calculation can end in one that is up to 0.1 eV per atom above the lowest, with another gap and another ranking of the magnetic orders.", "The moments on uranium are the spins alone, without the orbital moment, which opposes the spin and is usually as large or larger. The real moments on uranium, and their order, may be quite different, or they may vanish.", "The fillings of the 5f orbitals in these states weren't compared, so some of the difference between them may not be a coupling of the spins.", "Plain r²SCAN's moments in the antiferromagnetic metals that we tested were about right where the measured ones are large, but 1 to 2 μB too high where those are about 2 μB or less. Plain r²SCAN also gives moments, small or large, to many metals that have no magnetic order.", "r²SCAN puts the filled 5f levels of uranium too high and the empty ones too low, which can close a gap.", "Without a U, r²SCAN can turn an insulating sulfide or selenide with moments into a metal, as r²SCAN did GaV₄S₈ in our tests, though most such metals had no gap in HSE06 either."], "caution": "Some of these results are doubtful; see the notes after them.", "values": {"magnetic_order": "antiferromagnetic", "kind_of_order_is_decided_in_this_method": false, "net_moment_μB_per_formula_unit": 0.0, "site_moments_μB": {"Mn": [4.29, -4.29], "U": [1.08, -1.08], "Se1": [0.07, -0.07], "Se2": [0.06, -0.06]}, "with_spin_orbit": {"sizes_of_spin_moments_μB": {"Mn": 4.29, "U": 0.98}}, "without_it_on_the_same_k_points": {"sizes_of_spin_moments_μB": {"Mn": 4.29, "U": 1.08}}, "list_of_orders": [{"order": "the ground state's order (spins opposed in none of the Mn–Mn pairs at 3.92 Å, all of the Mn–U pairs at 3.92 Å and all of the Mn–Mn pairs at 7.27 Å)", "energy_meV_per_magnetic_atom": -21}, {"order": "spins opposed in 2/3 of the Mn–Mn pairs at 3.92 Å, 1/3 of the Mn–U pairs at 3.92 Å and 2/3 of the Mn–Mn pairs at 7.27 Å (1.4 μB on U)", "energy_meV_per_magnetic_atom": -19.4}, {"order": "spins opposed in none of the Mn–Mn pairs at 3.92 Å, all of the Mn–U pairs at 3.92 Å and none of the Mn–Mn pairs at 7.27 Å", "energy_meV_per_magnetic_atom": -17.4}, {"order": "parallel spins (1.5 μB on U)", "energy_meV_per_magnetic_atom": 0}]}, "structure": {"cell": {"a": 7.836, "c": 20.789}, "sites": [["Na", "3a", 0, 0, 0], ["Na", "9e", 0.5, 0, 0], ["Mn", "9d", 0.5, 0, 0.5], ["U", "3b", 0, 0, 0.5], ["Se", "6c", 0, 0, 0.2325], ["Se", "18h", 0.1654, 0.8346, 0.092]], "relaxed_in": "r²SCAN", "starting_structure": "a calculated one from the Alexandria database"}, "ground_state": {"method": "r²SCAN", "program": "dft", "energy_above_hull_meV_per_atom": 19}, "notes_on_the_results": {"notes": ["By their coarse meshes of k-points, the list's energies can be several meV off.", "The magnetic order is undecided, since the lowest states are too close to rank with confidence. One of them has a net moment of 13.0 μB per formula unit, and the values are for another. Spins are opposed in all of the Mn–U pairs at 3.92 Å.", "This is the lowest state found from 11 collinear starts. The list's distances and energies, per Mn or U atom, are from rougher runs with fewer k-points, on the structure relaxed from parallel spins. With the two compared states relaxed and with the full k-points, this state lies 21 meV per Mn or U atom below parallel spins. Started afresh on this state's own structure, with no atom moved, parallel spins lie 21 meV per Mn or U atom above it. The list leaves out further states, from −12.5 up."]}}